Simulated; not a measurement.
{"step": "Al(N(CH3)2)(Cp)* → Al(N(CH3)2)* + (Cp)*", "abbreviations": {"Cp": "cyclopentadienyl, C5H5"}, "face": "Al₃Sc(111)", "about": "Part of a network of reactions for the thermal atomic layer deposition of Al3Sc on itself. The slab was cut from the crystal at rev-vdW-DF2's lattice (a = 4.094 Å), and is 7.3 Å thick, with its lowest 50% of atoms held and Al and Sc outermost. In rev-vdW-DF2 it had the lowest surface energy of 9 endings of 5 low-index faces that aren't polar, each in its smallest cell, at chemical potentials midway between those of the film's equilibria with its two neighbouring solids. In rev-vdW-DF2's tests of this slab with Cl, CO and an adatom, a finer k-mesh than the energies' moved an energy of adsorption by up to 0.03 eV (2.3%), a wider cell (where the site was the same) by 0.04 eV (2.8%), and more held layers by 0.11 eV (7.6%), where the percentages are of those energies' mean size.", "method": "Plane-wave PAW DFT in our DFT code. rev-vdW-DF2 made the structures and vibrations, from starts that learned potentials proposed, and r²SCAN+rVV10, optB88-vdW and RPBE are single points on those structures. optB88-vdW is close kin to rev-vdW-DF2, so their agreement shows little, and RPBE has no dispersion, so it binds large fragments too weakly. A star marks what is adsorbed. Each fragment is alone in its cell on a clean face, where a film that grows is crowded and rough. Energies are electronic, with no zero-point energy unless they say so. The slab is Al48Sc16, with its lowest 32 atoms held, in a cell of 1.16 nm² by 25 Å, with a dipole correction. Its k-mesh is 2×2 shifted for structures and 3×3 shifted for energies, which are extrapolated from a Gaussian smearing of 0.2 eV. Each energy had a search for lower electronic states. rev-vdW-DF2's also tested for a magnet, and the other methods have spin only where it found one. Wavenumbers are with the slab held still, so by the reduced mass the stretch of a bond to one of its atoms is too low, by up to about half where that atom is much the lighter. Reactants and products are each at their lowest found, and apart, from runs that aren't among those timed here. Atoms count as bonded within 1.22 times the sum of their covalent radii plus 0.1 Å, and hollows of different stacking aren't told apart.", "search": "The learned potential PET-MAD began 32 scans, and refined the lowest, which it also tried at 24 other places. Another learned potential climbed from 32 copies of the lowest tops. DFT tried 4 of the lowest paths, and a lower one may exist. Moves between sites and conformers are taken to be faster than the step. One calculator jumped between all these structures, which is the likely cause of any warning on its trajectory's energy.", "known_errors": ["Against 15 barriers of small molecules on Ru, Rh, Ir and NiAl, derived from measurements (three are those of functionals that match molecular beams, one of them RPBE), the mean absolute error was 0.41 eV (46% of the mean size) in rev-vdW-DF2, 0.50 (55%) in r²SCAN+rVV10, 0.35 (39%) in optB88-vdW and 0.16 (18%) in RPBE. On average rev-vdW-DF2 put the 7 from the gas 0.56 eV (77%) too low, the 5 splittings on the surface 0.29 eV (31%) too low and the 3 recombinations 0.28 eV (22%) too high. In rev-vdW-DF2, 29 differences between them of over 0.2 eV (0.87 on average) were 58% off, and 86% had the right sign. So rev-vdW-DF2 missed our pass mark (0.2 eV and 25%, with differences under 50% off and 85% right in sign). RPBE met it. Trends between faces are barely tested. No measured case had a halogen, a precursor or a large ligand, or was on Mo or a silicide.", "In all 26 whole reactions that were checked against tabulated enthalpies (of metal halides, carbonyls and RuO₄), all four methods put the way from the gaseous precursor to the film too far uphill, by a mean 1.6 to 1.9 eV a molecule (47% to 57% of the mean size). Their spread doesn't show this error, and how it's shared among the steps is unknown.", "A random 162 steps were searched again on PET-MAD alone, about three times as hard and from another seed. In rev-vdW-DF2 its top was over 0.1 eV lower (about 14% of a typical barrier) in 24, and that much higher in 11. Only 10 of the lower ones were converged saddles that lead to the products, and those were at most 0.5 eV lower.", "As a test of the program alone, VASP made r²SCAN+rVV10 single points on the same structures for 1099 steps of smaller fragments without spin. Its barriers differed from our DFT code's by a mean 0.004 eV (0.6% of their mean size), and by at most 0.03."], "outcome": "The top is a saddle that was converged on DFT's forces, with a negative curvature along its mode. DFT relaxations from its two sides gave the structures before and after it. Those could stop at 0.05 eV/Å, so either may be a shelf and no true minimum.", "top_above_the_reactants_eV": {"rev-vdW-DF2": 0.5, "r²SCAN+rVV10": 0.58, "optB88-vdW": 0.48, "RPBE": 0.49, "range": "0.10 eV, 20% of their mean size (0.10 eV without RPBE)"}, "reaction_energy_eV": {"rev-vdW-DF2": -0.34, "r²SCAN+rVV10": -0.36, "optB88-vdW": -0.28, "RPBE": -0.63, "range": "0.35 eV, 87% of their mean size (0.08 eV without RPBE)", "signs": "agree"}, "rates": {"about": "By transition-state theory, at kT/h over the highest in free energy of the top and the two sides, with no tunnelling, diffusion or count of equivalent paths. Where two fragments meet, a constant is per site, and is to be multiplied by both coverages. The adsorbate's atoms vibrate harmonically on a rigid slab, with imaginary modes and those under 50 cm⁻¹ raised to that, which understates the entropy of what is loosely bound.", "°C": [200, 300, 400], "forward": {"rev-vdW-DF2_zero_point_change_to_the_top_eV": -0.04, "rev-vdW-DF2_prefactor_over_the_top_at_300_°C_per_s": "3.3e+12", "log10_rate_constant_per_s": {"rev-vdW-DF2": [7.5, 8.4, 9.1], "r²SCAN+rVV10": [6.7, 7.7, 8.5], "optB88-vdW": [7.8, 8.7, 9.3], "RPBE": [7.7, 8.5, 9.2], "range": [1.1, 1.0, 0.8], "range_without_RPBE": [1.1, 1.0, 0.8]}}, "backward": {"rev-vdW-DF2_zero_point_change_to_the_top_eV": -0.03, "rev-vdW-DF2_prefactor_over_the_top_at_300_°C_per_s": "1.8e+11", "log10_rate_constant_per_s": {"rev-vdW-DF2": [2.5, 4.0, 5.1], "r²SCAN+rVV10": [1.5, 3.2, 4.4], "optB88-vdW": [3.4, 4.8, 5.7], "RPBE": [-0.4, 1.6, 3.1], "range": [3.8, 3.2, 2.6], "range_without_RPBE": [1.9, 1.6, 1.3]}}}, "in_rev-vdW-DF2": {"apart": {"Al(N(CH3)2)(Cp)*": "Al to 3 Al and 1 Sc; N to 1 Al; C to 1 Sc", "Al(N(CH3)2)*": "Al to 3 Al", "(Cp)*": "C to 1 Sc (×5)"}, "along_the_path": {"before": {"eV_against_the_top_on_the_structures_mesh": -0.49, "parting_Al1–C15_Å": 2.09, "bonded": "Al to 2 Al and 1 Sc; N to 1 Sc; C to 1 Sc"}, "top": {"eV_against_the_top_on_the_structures_mesh": 0.0, "parting_Al1–C15_Å": 2.3, "bonded": "Al to 3 Al and 1 Sc; N to 1 Sc; C to 1 Sc (×2)"}, "after": {"eV_against_the_top_on_the_structures_mesh": -0.58, "parting_Al1–C15_Å": 3.67, "bonded": "Al to 2 Al and 1 Sc; N to 1 Sc; C to 1 Sc (×5)"}}, "at_the_top": {"bonds_to_the_slab_Å": {"Al1–Al(s)": [2.51, 2.61, 3.13], "Al1–Sc(s)": [2.96], "N6–Sc(s)": [2.5], "C11–Sc(s)": [2.55], "C19–Sc(s)": [2.54]}, "own_bonds_Å": {"Al1–N6": 1.91, "C2–N6": 1.47, "N6–C7": 1.47, "C11–C13": 1.4, "Al1–C15": 2.3, "C13–C15": 1.45, "C15–C17": 1.45, "C11–C19": 1.44, "C17–C19": 1.4}, "bader_charge_e": "not given, as its basins were doubtful", "work_function_eV": {"clean": 4.43, "with_it": 3.65}, "d_band_centre_of_the_bonded_atoms_when_clean_eV": 1.95, "largest_move_of_a_slab_atom_Å": 0.7, "wavenumbers_cm-1": "75i 57 69 77 93 126 131 144 172 186 228 235 257 268 272 327 380 529 585 602 640 719 750 816 818 854 855 903 965 978 1025 1043 1045 1076 1096 1101 1126 1207 1220 1297 1350 1382 1396 1407 1417 1426 1431 1436 1452 2850 2857 2905 2911 2975 2979 2985 3114 3122 3132 3138", "structure_Å": "Al1 0.00 0.00 1.76; C2 2.52 -0.23 3.22; H3 2.22 0.01 4.26; H4 3.45 -0.83 3.27; H5 2.76 0.71 2.69; N6 1.46 -0.97 2.52; C7 1.15 -2.19 3.27; H8 0.32 -2.73 2.80; H9 2.03 -2.87 3.29; H10 0.88 -1.96 4.32; C11 -0.28 4.05 2.89; H12 0.16 5.05 2.85; C13 0.43 2.86 3.06; H14 1.51 2.77 3.17; C15 -0.51 1.76 3.14; H16 -0.35 0.93 3.84; C17 -1.83 2.35 2.99; H18 -2.77 1.81 3.04; C19 -1.68 3.74 2.85; H20 -2.50 4.46 2.79; Sc(s) 1.99 -1.46 0.13; Al(s) -0.93 -1.64 -0.05; Al(s) -2.33 0.92 -0.12; Al(s) 0.76 1.10 -0.37; Sc(s) -0.82 3.35 0.49"}}, "run_times": ["a search for a fragment's poses with the learned potential PET-MAD (84 atoms): 795 s on 16 vCPUs (AMD EPYC).", "a search for a step's saddles with the learned potential PET-MAD (84 atoms): 1,060 s on 16 vCPUs (AMD EPYC).", "rev-vdW-DF2 search for a saddle and its ends in our DFT code, with the learned potential PET-MAD choosing the steps, 2 runs (84 atoms): 344 to 654 s each on 16 vCPUs (AMD EPYC).", "rev-vdW-DF2 relaxation of a slab in our DFT code (64 atoms): 17 s on 16 vCPUs (AMD EPYC).", "rev-vdW-DF2 single point on a slab in our DFT code, with a search for lower electronic states, 3 runs (64 to 84 atoms): 14 to 127 s each on 16 vCPUs (AMD EPYC).", "r²SCAN+rVV10 single point on a slab in our DFT code, with a search for lower electronic states, 2 runs (64 to 84 atoms): 59 to 88 s each on 16 vCPUs (AMD EPYC).", "optB88-vdW single point on a slab in our DFT code, with a search for lower electronic states, 2 runs (64 to 84 atoms): 23 to 24 s each on 16 vCPUs (AMD EPYC).", "RPBE single point on a slab in our DFT code, with a search for lower electronic states, 2 runs (64 to 84 atoms): 12 to 34 s each on 16 vCPUs (AMD EPYC).", "searches for saddles and their ends with a learned potential, and not DFT (84 atoms): 30 s on one shared H100.", "rev-vdW-DF2 force constants of an adsorbate by finite differences in our DFT code, 4 runs (84 atoms): 251 to 735 s each on 16 vCPUs (AMD EPYC, Intel Xeon)."]}